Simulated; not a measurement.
{"formula": "CsEu(SeO4)2", "space_group": "R-3", "property": "Bader charges", "method": {"name": "r²SCAN, with Bader's analysis of the density", "program": "our DFT code", "known_error": "In our tests on over 100 crystals, our DFT code's and VASP's mean charges of an element differed by 0.01 e in the median, and by about 0.3 e at most, in perchlorates, where our DFT code's match a calculation with all the electrons."}, "notes": ["Sites are numbered by element in the order of the structure's list, and are given only where an element's atoms differ by 0.05 e or more.", "A Bader charge is not an oxidation state: in a salt it's usually smaller, and in an alloy it also counts how the atoms share the space.", "Our own script averages the atoms' charges, and gives any maximum of the density on a bond between two like atoms of a non-metal or metalloid to those atoms.", "The remaining notes are on the crystal's structure and ground state.", "r²SCAN puts Eu's filled 4f levels too high, which narrows the gap of a compound of divalent Eu or closes it, and its volume can be 5% too small. It also binds trivalent Eu too weakly, by about 0.6 eV for each Eu atom beyond its usual error, in our test against measurement.", "Beside the open 4f shell of trivalent Ce, Eu or Yb, the gap in r²SCAN usually opens at the 4f levels, and was 4 to 8 times too narrow in our tests on five oxides.", "r²SCAN can choose the wrong magnetic order, or give one to a crystal that really has none."], "caution": "The crystal's structure or ground state is in some doubt; see the notes after the results.", "structure": {"cell": {"a": 5.451, "c": 26.057}, "sites": [["Cs", "3a", 0, 0, 0], ["Eu", "3b", 0, 0, 0.5], ["Se", "6c", 0, 0, 0.2406], ["O", "6c", 0, 0, 0.3026], ["O", "18f", 0.0226, 0.2952, 0.2186]], "relaxed_in": "r²SCAN", "starting_structure": "a guess, made by putting other elements into another crystal's structure, and relaxing or resizing it with learned potentials"}, "values": {"mean_charges_e": {"Cs": 0.92, "Eu": 2.24, "Se": 2.99, "O": -1.14}, "charges_of_unlike_sites_e": {"O1": -1.09, "O2": -1.16}, "mean_basin_volumes_Å3": {"Cs": 37.8, "Eu": 15.7, "Se": 8.5, "O": 18.5}}, "ground_state": {"method": "r²SCAN", "program": "our DFT code", "energy_above_hull_meV_per_atom": 0, "magnetic_order": "ferromagnetic", "kind_of_order_is_decided_in_this_method": false}, "notes_on_the_results": {"notes": ["The basins leave out 2% of the cell, where the density is under 0.001 electrons per bohr³.", "The remaining notes are on the crystal's structure and ground state.", "Its Eu has a moment of about 6 μB, which marks it as trivalent, or nearly so. The real trivalent ion has no moment in its ground state, since its orbital moment, which is left out here, cancels its spin. r²SCAN also puts its one empty majority-spin 4f level at or just above the Fermi level, which closes any real gap or makes it far too narrow.", "The magnetic order is undecided, since the lowest states are too close to rank with confidence."]}, "run_times": {"this_property": ["Our DFT code, r²SCAN single point with Bader charges (12 atoms, 196 k-points, spin-polarised): 39 s on 16 vCPUs (Intel Xeon)."]}}